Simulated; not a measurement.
{"formula": "Ca5V3O12F", "space_group": "P-1", "property": "spin–orbit splittings at the band edges", "method": {"name": "r²SCAN with spin–orbit coupling", "program": "dft", "known_error": "In our tests on 11 semiconductors with no atom heavier than tellurium, r²SCAN's split-off energies were typically 5% under the measured ones (in Carrier and Wei, arXiv:cond-mat/0403409), while its gaps are usually too narrow, and its spin splittings have had only one test against measurement (Sakano et al., arXiv:1205.3005)."}, "notes": ["The bands, and so the gap, were made self-consistent with spin–orbit coupling, with no atom moved.", "The crystal has an inversion, which with time reversal keeps every level twofold, so no band's spins are split.", "Coordinates of k are in the reciprocal axes of the conventional cell.", "The remaining notes are on the crystal's structure and ground state.", "In our tests on thirteen oxides of pentavalent V, the gap in r²SCAN was from 13% narrower than the measured one to 30% wider, and more often wider."], "structure": {"cell": {"a": 6.992, "b": 9.619, "c": 9.676, "alpha": 119.82, "beta": 91.01, "gamma": 90.43}, "sites": [["Ca", "2i", 0.0029, 0.1609, 0.3061], ["Ca", "2i", 0.2393, 0.7348, 0.0028], ["Ca", "2i", 0.2502, 0.2591, 0.7564], ["Ca", "2i", 0.2613, 0.4971, 0.2436], ["Ca", "2i", 0.4981, 0.1613, 0.3474], ["V", "2i", 0.2386, 0.524, 0.6322], ["V", "2i", 0.2417, 0.8692, 0.3961], ["V", "2i", 0.2705, 0.1018, 0.9727], ["O", "2i", 0.0413, 0.6038, 0.7451], ["O", "2i", 0.0631, 0.1502, 0.9153], ["O", "2i", 0.0732, 0.7233, 0.2985], ["O", "2i", 0.2131, 0.9703, 0.5997], ["O", "2i", 0.2219, 0.3216, 0.5118], ["O", "2i", 0.2453, 0.9879, 0.3118], ["O", "2i", 0.2792, 0.1924, 0.176], ["O", "2i", 0.2749, 0.8955, 0.8746], ["O", "2i", 0.2748, 0.6247, 0.529], ["O", "2i", 0.4157, 0.5618, 0.7686], ["O", "2i", 0.4474, 0.1696, 0.9018], ["O", "2i", 0.452, 0.7714, 0.3664], ["F", "2i", 0.2462, 0.4919, 1.0016]], "relaxed_in": "r²SCAN", "starting_structure": "a measured one from the Crystallography Open Database"}, "values": {"r²SCAN_gap_without_the_coupling_eV": 4.29, "r²SCAN_gap_with_the_coupling_eV": 4.29, "valence_top_at": "zone-boundary point k = (0.5, −0.5, 0)", "conduction_bottom_at": "near k = (0.42, 0, 0.25)", "valence_spin_splitting_meV": 0, "valence_spin_splitting_coefficient_α_eV_Å": 0, "conduction_spin_splitting_meV": 0, "conduction_spin_splitting_coefficient_α_eV_Å": 0}, "ground_state": {"method": "r²SCAN", "program": "dft", "energy_above_hull_meV_per_atom": 0, "magnetic_order": "none"}, "notes_on_the_results": {"notes": ["Without the coupling, neither edge is a threefold level that lies clear of the other bands, so no split-off energy is given."]}, "run_times": {"this_property": ["r²SCAN+SOC single point with band energies (42 atoms, 24 k-points, with a search for the band edges over many further k-points): 77 s on 16 vCPUs (AMD EPYC)."]}}